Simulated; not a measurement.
{"formula": "Y2ZnIn2", "space_group": "C2/m", "property": "electric field gradients and quadrupole couplings", "method": {"name": "r²SCAN", "program": "dft", "known_error": "In our tests on 74 crystals, none a known magnet or with a U, 83 quadrupole couplings lay typically 10% from the measured ones, but small ones can be far off, and in four salts with nearly degenerate d orbitals Fe's Mössbauer splittings were mostly 1.6 to 3 times too large."}, "notes": ["The gradients are for atoms at rest. Vzz is the tensor's principal value of largest size. A coupling is the size of eQVzz/h, for the isotope's tabulated quadrupole moment Q (Stone, IAEA, INDC(NDS)-0833, 2021). A site's number counts its element's sites in the structure's order.", "Spin–orbit coupling is left out, which can move the gradients at and beside In. In our tests it moved some heavy elements' by next to nothing, and Bi's in Bi₂Se₃ by over half.", "The gradients are those of the magnetic state, whose order, uneven filling of the orbitals or slight distortion can give a site a gradient or an asymmetry that the structure's symmetry forbids. Where it makes a site's atoms differ, the largest is given. An NQR line leaves out the hyperfine field of that order, which would split it."], "caution": "Some of these results are doubtful; see the notes after them.", "structure": {"cell": {"a": 11.104, "b": 4.582, "c": 10.906, "beta": 116.89}, "sites": [["Y", "4i", 0.0124, 0, 0.3307], ["Y", "4i", 0.1812, 0, 0.0994], ["Zn", "4i", 0.2786, 0, 0.6632], ["In", "4i", 0.3523, 0, 0.4353], ["In", "4i", 0.4748, 0, 0.1196]], "relaxed_in": "r²SCAN", "starting_structure": "a calculated one from the Alexandria database"}, "values": {"sites": {"Y1": {"Vzz_1e21_V_per_m2": 3.52, "asymmetry": 0.73}, "Y2": {"Vzz_1e21_V_per_m2": 3.03, "asymmetry": 0.63}, "Zn": {"Vzz_1e21_V_per_m2": 3.16, "asymmetry": 0.31, "isotope": "67Zn", "quadrupole_coupling_size_MHz": 9.33, "highest_NQR_line_MHz": 2.75}, "In1": {"Vzz_1e21_V_per_m2": 9.49, "asymmetry": 0.08, "Vzz_axis": "at 74° to its shortest bond (to Zn)", "isotope": "115In", "quadrupole_coupling_size_MHz": 177, "highest_NQR_line_MHz": 29.5}, "In2": {"Vzz_1e21_V_per_m2": 7.9, "asymmetry": 0.91, "Vzz_axis": "at 52° to its shortest bond (to Zn)", "isotope": "115In", "quadrupole_coupling_size_MHz": 147, "highest_NQR_line_MHz": 22.8}}}, "ground_state": {"method": "r²SCAN", "program": "dft", "energy_above_hull_meV_per_atom": 33, "magnetic_order": "ferromagnetic"}, "notes_on_the_results": {"notes": ["By Löwdin's projections, In1's p orbital along the axis of Vzz holds 0.83 electrons, and the two across it 1.00 each on average; In2's p orbital along the axis of Vzz holds 0.81 electrons, and the two across it 0.99 each on average. These counts move charge from anions to cations, so they compare only between sites with like neighbours, and to about 0.03 electron. In our tests an imbalance of under 0.2 electron followed the gradient poorly.", "At Y1, Y2 and Zn, a coarser mesh of k-points may change the gradient by up to a quarter, or by 0.04 × 10²¹ V/m² where it is small.", "Where the asymmetry is near 1, Vzz's sign and axis say little.", "The remaining notes are on the crystal's structure and ground state.", "DFT often gives a metal weak moments that the real one lacks, so this one's may not be real."]}, "run_times": {"this_property": ["r²SCAN single point with electric field gradients, 2 runs (10 atoms, spin-polarised): 2.1 min (960 k-points) and 3.6 min (1,620 k-points) on 16 vCPUs (AMD EPYC).", "r²SCAN single point (10 atoms, 450 k-points, spin-polarised): 69 s on 16 vCPUs (AMD EPYC).", "Together these used 1.8 vCPU-hours."]}}